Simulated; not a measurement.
{"property": "capture of carriers at a defect's level", "host": "wurtzite AlN", "formula": "AlN", "space_group": "P6_3mc", "defect": "W on a site of Al", "symbol": "W_Al", "level": "(+3/+2)", "series": ["Capture at the levels of W_Al in wurtzite AlN", "Capture at the (+3/+2) level of W_Al in wurtzite AlN, alone and with a neighbouring defect", "Capture at the (+3/+2) level of defects on a site of Al in wurtzite AlN", "Capture at the (+3/+2) level of W on a cation's site, in several hosts"], "method": "Every value is calculated by DFT, and not measured, in our plane-wave PAW DFT code. Each is under its method's name: the screened hybrid HSE06; DD-r²SCAN, which is r²SCAN with a share of 1/ε∞ = 0.236 of unscreened exact exchange; the middle-range hybrid HISS; or plain r²SCAN, whose gap is too narrow. The cell has 160 sites, on r²SCAN's lattice, with one mean-value k-point and smooth cutoffs centred on 480 eV (HSE06 and HISS) and 510 eV (DD-r²SCAN and r²SCAN). Each charge's start came from a search of many sites, shapes and spins in r²SCAN and HSE06. HSE06 relaxed those starts. To find two states that a downhill path joins, one charge's structure is then given the other charge and relaxed. Each method relaxed both states at those spins, and followed each along the line through the minima, with closed shells kept unpolarised. Lower electronic states were searched for at both minima's structures, and not at the other points. The points take a looser SCF tolerance than the default, which moved a test's energy by under 0.2 meV. Where the carrier leaves its orbital on the defect, the difference of the two curves is extended as a straight line. Levels have Kumagai and Oba's correction (Phys. Rev. B 89, 195205), and count from that method's own band edges. The ions beyond the cell are added, as a second vibration that a point charge displaces, to the relaxation energies, Huang–Rhys factors, light, barriers and cross-sections. Cross-sections follow Alkauskas, Yan and Van de Walle (Phys. Rev. B 90, 075202), on each method's anharmonic curves. All take HSE06's electron–phonon coupling with the bands within 26 meV of the edge, uncorrected for the cell's charge, and a point charge's Sommerfeld factor at HSE06's harmonic mean mass. That analysis is by our own code. There is no spin–orbit coupling, dispersion term, vibrational entropy or narrowing of the gap by vibrations.", "lab_check": {"result": "This kind missed most of the marks that were set before it was compared with measurements. Only its levels passed. The figures are HSE06's, mostly for Si, Ge and GaN, and no gate oxide or silicon nitride was checked.", "levels": "Passed in HSE06 and DD-r²SCAN, and missed in the other two. 55 of 57 were found, and missed by 0.13 eV on average (10% of the gap), and by up to 0.67. DD-r²SCAN's missed by 0.13, HISS's by 0.18 and r²SCAN's by 0.28. Differences within a host missed by 0.14 eV, which is 90% of their mean size, though those over 0.2 eV had the right sign in 93% of pairs. The only three in oxides (Ga₂O₃ and ZnO) were all about 0.4 eV too shallow (34 to 71% of their depth). HSE06's gaps of GaN and AlN are 8% too narrow, and the other hybrids' 5 to 16% too wide. Oxides' gaps may be further off.", "relaxation_energies": "Missed. 20 were too large by 0.17 eV on average (53% of the measured mean), as an offset and not a factor, and the other hybrids' were larger still. In GaN about 0.07 eV of that comes from how the measured ones are defined. Changes within a host were good to 28%, and those over 0.1 eV had the right sign in 96% of pairs. Ten phonon energies were 37% too low, largely as they leave out the ions beyond the cell.", "light": "Missed. All 16 energies were too low, by 0.45 eV on average (17%; DD-r²SCAN's missed by 12% and HISS's by 11%) and by up to 1.3 in ZnO, though changes over 0.2 eV within a host all had the right sign. Ten widths in GaN were within 11% on average, but their order was unreliable.", "cross_sections": "Missed badly. 30 of 44 got a value. The 16 that release under three times their relaxation energy were off by a median factor of 10, and by up to 10⁵. The other 14 were off by a median factor of about 6,000, and by up to 10¹⁰ or more, nearly all too low, as were all 7 at attractive centres.", "barriers": "Missed. The cross-sections' own had a value for only 11, which missed by 0.02 eV on average, or as much as their size. Of the 16 classical barriers on the curves, 8 were under 0.1 eV, and the rest were 0.12 to 2.3 eV. So a high barrier or a small cross-section here doesn't show that the real capture is slow."}, "known_error": "A random sample, of 69 levels of 25 defects, was repeated in HSE06 in a cell about twice as large, at one k-point. In gaps over 2 eV the levels moved by 0.3% of the gap on average, the relaxation energies by 1.5% of their mean and the barriers by 5% of theirs. In narrower gaps those were 1.3%, 7% and 27%, the last mostly in a few cases. Cross-sections typically moved under twofold, but at worst by over 10⁵ (in Ge). By the later, fuller set of those repeats, about one in nine distances between the minima, and one in seven Huang–Rhys factors, moved by 10% or more. Searching 26 crossings in all coordinates changed their barriers by about 20% of their mean, and lowered 5 by over 0.1 eV. In a small cell, VASP's HSE06 repeated 172 sums of the two relaxation energies to 0.3% of their mean in the wider gaps, and to 0.5% in the narrower. In one more it ended in another electronic state, and was 55% higher. A barrier that rests on an extended curve is rough. Searching 47 defects again, with three times the random moves, found a state that was over 0.1 eV lower at 5 of their 154 stable charges (3%), all in oxides.", "definitions": "Q is the mass-weighted distance along the straight line from the higher charge's minimum (x = 0) to the lower's (x = 1). A charge's relaxation energy is its energy at the other's structure above its own minimum. Its phonon energy is from the cell's curvature along Q about that minimum, and its Huang–Rhys factor counts the phonons in its relaxation. A barrier on the curves is the least classical energy at which the two states meet, with the carrier at its band's edge. Tunnelling or a crossing off the line can make a real activation energy far lower, and a repulsive centre's field adds to it. Marcus's is (released − λ)²/4λ, for the mean relaxation energy λ, where the two are within twofold. A capture is inverted if it releases more than the final charge's relaxation energy. Light's energies are vertical ones, between the level and that band's edge. They're given where they lie in the gap and both charges keep the carrier on the defect, and don't show that it glows. A width is at half height, for a Gaussian. It takes one vibration along the line for all those in the cell, and so is narrower than they would give wherever soft and stiff ones both take part. A cross-section is for direct capture by many phonons alone, into one final structure, and is the coefficient over √(3kT/m), with the density-of-states mass. It leaves out capture through excited or hydrogen-like states, other vibrations, Auger capture and light, so a real one can be far larger. The carrier is taken to be in its band, though many oxides trap holes by themselves. A host's atom between the sites, with an empty site beside it, has sometimes just swung aside by about 1 Å, with its bonds whole. A small v is a vacancy.", "band_gap_eV": {"HSE06": 5.59, "DD-r²SCAN": 6.65, "HISS": 6.62, "r²SCAN": 4.91}, "level_above_valence_band_eV": {"HSE06": 1.64, "DD-r²SCAN": 2.03, "HISS": 1.94, "r²SCAN": 1.18}, "distance_between_the_minima_u½Å": {"HSE06": 1.49, "DD-r²SCAN": 1.44, "HISS": 1.5, "r²SCAN": 1.41}, "longest_move_of_an_atom_Å": {"HSE06": 0.08, "DD-r²SCAN": 0.08, "HISS": 0.09, "r²SCAN": 0.08}, "part_of_each_relaxation_energy_from_ions_beyond_the_cell_eV": 0.2, "states": [{"charge": 3, "net_spin_μB": 0, "structure_in_HSE06": "One W lies on a 4-fold site of Al, with 4 N at 1.86 Å.", "relaxation_energy_eV": {"HSE06": 0.82, "DD-r²SCAN": 0.86, "HISS": 0.91, "r²SCAN": 0.77}, "phonon_energy_meV": {"HSE06": 50, "DD-r²SCAN": 53, "HISS": 53, "r²SCAN": 50}, "Huang_Rhys_factor": {"HSE06": 14.0, "DD-r²SCAN": 14.0, "HISS": 15.0, "r²SCAN": 13.0}}, {"charge": 2, "net_spin_μB": 1, "structure_in_HSE06": "One W lies on a 4-fold site of Al, with 4 N at 1.90 to 1.96 Å.", "relaxation_energy_eV": {"HSE06": 0.8, "DD-r²SCAN": 0.84, "HISS": 0.88, "r²SCAN": 0.76}, "phonon_energy_meV": {"HSE06": 48, "DD-r²SCAN": 51, "HISS": 50, "r²SCAN": 49}, "Huang_Rhys_factor": {"HSE06": 14.0, "DD-r²SCAN": 14.0, "HISS": 15.0, "r²SCAN": 13.0}}], "electron_capture": {"reaction": "W_Al(+3) + e⁻ → W_Al(+2)", "centre": "attractive", "energy_released_eV": {"HSE06": 3.95, "DD-r²SCAN": 4.62, "HISS": 4.68, "r²SCAN": 3.72}, "barrier_rests_on_an_extended_curve_in": "HSE06, DD-r²SCAN, HISS and r²SCAN", "barrier_on_the_curves_eV": {"HSE06": "over 2.5", "DD-r²SCAN": "over 2.5", "HISS": "over 2.5", "r²SCAN": "over 2.5"}, "Marcus's_barrier_eV": {"HSE06": "over 2.5", "DD-r²SCAN": "over 2.5", "HISS": "over 2.5", "r²SCAN": "over 2.5"}, "emitted_light_eV": {"HSE06": 3.15, "DD-r²SCAN": 3.78, "HISS": 3.79, "r²SCAN": 2.97}, "its_width_at_0_K_eV": {"HSE06": 0.52, "DD-r²SCAN": 0.54, "HISS": 0.55, "r²SCAN": 0.51}, "absorbed_light_that_frees_the_carrier_eV": {"HSE06": 4.77, "DD-r²SCAN": 5.49, "HISS": 5.58, "r²SCAN": 4.49}, "doubts_on_the_cross_section": "In HSE06 the capture releases over three times its relaxation energy, where one vibration gives far too little, and other routes usually take over. An attractive centre often captures much faster through its hydrogen-like states.", "direct_multiphonon_cross_section_at_300_K_cm²": {"HSE06": "under 1e-24", "DD-r²SCAN": "under 1e-24", "HISS": "under 1e-24", "r²SCAN": "under 1e-24"}, "in_HSE06": {"coupling_eV_per_u½Å": 0.031, "coupling_taken_at": "W_Al(+2)", "Sommerfeld_factor_at_300_K": 33.0}}, "hole_capture": {"reaction": "W_Al(+2) + h⁺ → W_Al(+3)", "centre": "repulsive", "energy_released_eV": {"HSE06": 1.64, "DD-r²SCAN": 2.03, "HISS": 1.94, "r²SCAN": 1.18}, "barrier_on_the_curves_eV": {"r²SCAN": 0.06}, "Marcus's_barrier_eV": {"HSE06": 0.21, "DD-r²SCAN": 0.4, "HISS": 0.3, "r²SCAN": 0.06}, "emitted_light_eV": {"HSE06": 0.82, "DD-r²SCAN": 1.16, "HISS": 1.03, "r²SCAN": 0.41}, "its_width_at_0_K_eV": {"HSE06": 0.53, "DD-r²SCAN": 0.56, "HISS": 0.56}, "absorbed_light_that_frees_the_carrier_eV": {"HSE06": 2.44, "DD-r²SCAN": 2.87, "HISS": 2.82, "r²SCAN": 1.94}, "doubts_on_the_cross_section": "The coupling along the line is very weak, as it is where symmetry forbids it, so other vibrations, or a band just past the edge, may carry the capture. The coupling is that of one of several orbitals of nearly the same energy, so the carrier's own may differ. A point charge overstates the repulsion of so heavy or weakly screened a carrier.", "direct_multiphonon_cross_section_at_300_K_cm²": {"HSE06": "under 1e-24", "DD-r²SCAN": "under 1e-24", "HISS": "under 1e-24", "r²SCAN": "under 1e-24"}, "in_HSE06": {"coupling_eV_per_u½Å": 0.0001, "coupling_taken_at": "W_Al(+3)", "Sommerfeld_factor_at_300_K": 4.3e-06}}, "agreement_between_methods": {"the_level_lies": {"in the gap's lower half": "HSE06, DD-r²SCAN, HISS and r²SCAN"}, "the_lower_barrier_on_the_curves_is": {"the hole's": "HSE06, DD-r²SCAN, HISS and r²SCAN"}, "the_electron's_capture_is": {"inverted": "HSE06, DD-r²SCAN, HISS and r²SCAN"}, "the_hole's_capture_is": {"inverted": "HSE06, DD-r²SCAN, HISS and r²SCAN"}, "range_of_λ_among_the_hybrids_as_percent_of_its_mean": 10}, "atoms_in_HSE06": {"orbital_that_takes_the_carrier": "By Löwdin's projections at x = 0.5 and one k-point, which can make like atoms differ, it has 63% on W1 (mostly d), 7% on N2 (mostly p) and 7% on N4 (mostly p), and 1% on the half of the atoms that is furthest from the defect.", "bonds_and_near_distances_that_change_most_Å_from_+3_to_+2": ["N5–W1 2.982 → 2.868", "N4–W1 1.863 → 1.964", "Al1–N2 2.029 → 1.944", "N2–W1 1.863 → 1.943", "N4–Al2 2.025 → 1.960", "N3–Al3 2.000 → 1.936"], "columns": "atom | place at x = 0, in Å from the defect's middle | move to x = 1, in Å | moments at x = 0 and 1, in μB | Bader charges likewise", "nearest_atoms": ["W1 | 0.00 0.00 0.00 | 0.04 0.02 -0.07 | 0.00 0.69 | 2.61 2.33", "N1 | 1.55 -0.89 -0.53 | 0.05 -0.07 0.01 | 0.00 0.02 | -1.97 -2.06", "N2 | -1.55 -0.89 -0.53 | -0.04 -0.02 -0.03 | 0.00 0.06 | -1.97 -2.10", "N3 | 0.00 1.78 -0.53 | -0.04 0.07 0.00 | 0.00 0.03 | -1.97 -2.07", "N4 | 0.00 0.00 1.86 | 0.01 0.01 0.03 | 0.00 0.06 | -1.96 -2.10", "N5 | 0.00 0.00 -2.98 | 0.00 0.00 0.04 | 0.00 0.00 | -2.47 -2.46", "Al1 | -1.58 -0.92 -2.56 | -0.01 -0.01 0.05 | 0.00 0.01 | 2.49 2.48", "Al2 | 0.00 1.89 2.59 | 0.00 -0.05 -0.02 | 0.00 0.01 | 2.48 2.48", "Al3 | -1.64 2.76 0.08 | 0.00 0.00 0.01 | 0.00 0.01 | 2.48 2.48"]}, "curves_in_HSE06": {"columns": "x | Q in u½Å | the cell's energy in eV above its own minimum, of W_Al(+3) | of W_Al(+2). Brackets mark a point that the curve leaves out, as one charge's electrons are changing their state there or before it, and a dash one that wasn't obtained.", "points": ["-1.89 | -2.82 | 2.614 | –", "-1.41 | -2.10 | 1.412 | –", "-0.94 | -1.40 | 0.611 | –", "-0.47 | -0.70 | 0.147 | (1.239)", "0.00 | 0.00 | 0.000 | 0.601", "0.25 | 0.37 | 0.040 | 0.341", "0.50 | 0.75 | 0.160 | 0.152", "0.75 | 1.12 | 0.355 | 0.038", "1.00 | 1.49 | 0.622 | 0.000", "1.48 | 2.21 | 1.331 | 0.139", "2.00 | 2.99 | 2.365 | 0.598", "2.53 | 3.78 | 3.696 | 1.398", "3.09 | 4.62 | 5.371 | 2.599"]}, "host_crystal": {"primitive_cell_Å": ["3.1071 0.0000 0.0000", "-1.5536 2.6908 0.0000", "0.0000 0.0000 4.9789"], "supercell_matrix": [[-4, 0, 0], [1, -2, 2], [2, 5, 0]], "nearest_image_Å": 12.4, "means_over_directions_in_r²SCAN": {"optical_permittivity": 4.24, "static_permittivity": 8.23, "mean_longitudinal_optical_phonon_meV": 113}, "masses_of_one_band_and_valley_in_HSE06": {"electron": {"density_of_states": 0.3, "harmonic_mean": 0.3}, "hole": {"density_of_states": 1.6, "harmonic_mean": 0.64}}}, "run_times": ["HSE06 relaxation and search for lower electronic states in our DFT code, 3 runs (160 atoms): 16 to 28 s each on one H100.", "HSE06 in our DFT code: both charges' relaxations, the points of both curves, and the searches for lower electronic states (160 atoms): 141 s on one H100.", "HSE06 relaxation of the perfect supercell, and band edges in the primitive cell, in our DFT code (160 atoms): 16 s on one H200.", "HSE06 electron–phonon couplings with the band edges in our DFT code (160 atoms): 93 s on one H100.", "DD-r²SCAN in our DFT code: both charges' relaxations, the points of both curves, and the searches for lower electronic states (160 atoms): 170 s on one H100.", "DD-r²SCAN relaxation of the perfect supercell, and band edges in the primitive cell, in our DFT code (160 atoms): 17 s on one H200.", "HISS in our DFT code: both charges' relaxations, the points of both curves, and the searches for lower electronic states (160 atoms): 186 s on one H100.", "HISS relaxation of the perfect supercell, and band edges in the primitive cell, in our DFT code (160 atoms): 34 s on one H200.", "r²SCAN in our DFT code: both charges' relaxations, the points of both curves, and the searches for lower electronic states (160 atoms): 522 s on 32 vCPUs (AMD EPYC 9755).", "r²SCAN relaxation of the perfect supercell, and band edges in the primitive cell, in our DFT code (160 atoms): 12 s on one H200."]}